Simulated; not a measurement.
{"formula": "CaPdF6", "space_group": "R-3", "property": "lattice thermal conductivity", "of": {"temperature_K": 600}, "method": {"name": "the phonons' Boltzmann equation with three-phonon, four-phonon and isotope scattering, and wave-like tunnelling between branches, on forces from r²SCAN", "program": "The DFT code, phono3py 4.13 and FourPhonon 1.3, with our own scripts for the force constants", "known_error": "In our tests near 300 K, some in PBEsol, crystals that were too anharmonic for this method or had imaginary modes came out at 0.3 to 4 times the measured value."}, "notes": ["Wavevectors q are in the reciprocal axes of the conventional cell.", "The remaining notes are on the crystal's structure and ground state.", "In our tests on compounds of Rh, Ir, Pd, Pt or Au with oxygen or a halogen, the gap in r²SCAN was typically 30 to 50% narrower than HSE06's, which may itself be too wide."], "caution": "Some of these results are doubtful; see the notes after them.", "values": {"conductivity_W_per_m_K": null}, "structure": {"cell": {"a": 5.184, "c": 14.659}, "sites": [["Ca", "3a", 0, 0, 0], ["Pd", "3b", 0, 0, 0.5], ["F", "18f", 0.0373, 0.3653, 0.2432]], "relaxed_in": "r²SCAN", "starting_structure": "a measured one from the Crystallography Open Database"}, "ground_state": {"method": "r²SCAN", "program": "dft", "energy_above_hull_meV_per_atom": 0, "magnetic_order": "none"}, "notes_on_the_results": {"notes": ["The conductivity isn't settled, since at 600 K the calculated widths of its phonons are on average 15.0% of their frequencies, counting none as over 100%, and we trust this perturbation theory only up to 8%. Without four-phonon scattering, whose calculated rates are unsure once they are so high, the mean width would be 6.3%. The fitted force constants give no imaginary phonon.", "The solution itself came to 1.17 W/(m K), as a mean over directions. That and the figures below may be far off, and count as no values. In our tests, crystals that were too anharmonic mostly came out at 0.4 to 0.9 times their measured conductivities, but CuI at 4 times. The force constants were fitted to the forces in 170 randomly displaced supercells, with Born charges found by perturbation theory with r²SCAN.", "By direction, the solution came to 1.06 W/(m K) in the plane of a and b, and 1.40 along c.", "The heat capacity is 2.76 MJ/(m³ K). In displacements as large as classical thermal motion's, the cubic forces are 24% of the harmonic ones. The strongest bonds set that figure, which says little of a loosely held atom. Over all the modes, most of which carry little heat, the phonons' widths are on average 15.0% of their frequencies, and would be 6.3% without four-phonon scattering. Four-phonon collisions make 42% of the scattering of those that carry the heat.", "Half of the heat is carried by phonons below 34 cm⁻¹, and nine tenths below 258, in a spectrum that reaches 659 and whose widest gap runs from 344 to 559. Half is carried by free paths of over 4.6 nm, in modes that hold 0.65% of the heat capacity. Half is carried by phonons that are faster than 2.6 km/s, and half by those that live longer than 1.9 ps. These medians follow whichever modes still carry the heat, so more scattering can raise them.", "By frequency, in steps of 50 cm⁻¹ from zero, the shares of the heat are 67, 10, 5, 2, 4 and 7%, with 5% above 300. By branch, counted from the lowest at each wavevector, the first 6 carry 28, 31, 16, 2, 2 and 4%, and the other 18 together 18%.", "These are the 8 modes with the largest shares of the heat on this mesh of 1,089 wavevectors, each with its number of equivalent wavevectors, its frequency, speed and lifetime, and their joint share: branch 2 at q = (1/11, 0, 0), ×6, 17 cm⁻¹, 4.0 km/s, 9.4 ps, 8.3%; branch 3 at q = (1/11, 0, 0), ×6, 24 cm⁻¹, 4.2 km/s, 6.1 ps, 6.0%; branch 1 at q = (1/11, 0, 0), ×6, 11 cm⁻¹, 3.0 km/s, 9.5 ps, 4.8%; branch 2 at q = (0, 1/11, 1/3), ×6, 21 cm⁻¹, 3.2 km/s, 8.7 ps, 4.7%; branch 3 at q = (0, 0, 1/3), ×2, 29 cm⁻¹, 3.7 km/s, 7.7 ps, 2.6%; branch 2 at q = (1/11, 0, 1/3), ×6, 30 cm⁻¹, 3.7 km/s, 2.3 ps, 1.7%; branch 3 at q = (1/11, 0, 1/3), ×6, 39 cm⁻¹, 4.0 km/s, 1.9 ps, 1.6%; branch 1 at q = (2/11, −1/11, 1/3), ×6, 24 cm⁻¹, 2.9 km/s, 4.6 ps, 1.6%. The modes nearest Γ also stand for the longer waves that the mesh misses, so their shares, and those of the lowest frequencies, depend on the mesh. The four-phonon rates are sampled at random, so the lifetime and share of a mode that is scattered mostly that way can be far off.", "It would be 54% higher without four-phonon scattering, the same with one isotope of each element, and the same by relaxation times. Tunnelling between modes gives 49% of it, or 0.58 W/(m K), which is left out of the shares of the heat above. Our own correction for the longest sound waves, which phono3py's mesh samples poorly, gives 7% of the conductivity. In grains of 100 nm, whose walls scatter every phonon, it is 1.11 W/(m K), or 95% as much. Of the heat in those grains, tunnelling aside, half is carried below 39 cm⁻¹ and nine tenths below 263, and the lowest three branches carry 71%. With the bulk crystal's tunnelling, the conductivity within such a grain is 1.01 W/(m K) along a, 1.01 along b and 1.31 along c. Tunnelling isn't calculated again for the mean values without four-phonon scattering, with one isotope of each element and in grains, but is held at 0.58 W/(m K).", "By the fitted force constants, the lowest optical mode at Γ is 111 cm⁻¹, with 100% of its kinetic energy on F; and the lowest mode of the waves that double the cell, at q = (0, 1/2, 1), is 38 cm⁻¹, moving the atoms mostly perpendicular to c, with 43% of its kinetic energy on Pd, 42% on F and 16% on Ca. Under 40 cm⁻¹ the fit can be off by tens of cm⁻¹, and can hide a weak instability.", "At 600 K its phonons are strongly damped. Heat then also shifts their frequencies, which is left out, and can change the value by a third or more.", "A separate calculation of its harmonic spectrum, by frozen waves, found no imaginary mode at its own wavevectors."]}, "run_times": {"this_property": ["Drawing of randomly displaced supercells: 2 s on 4 vCPUs (AMD EPYC).", "r²SCAN single point, 174 runs: from 7 s (24 atoms, 12 k-points) to 23 s (40 atoms, 12 k-points) on 4 vCPUs (AMD EPYC), summing to 41 min.", "r²SCAN DFPT permittivity and Born charges with their ground state (8 atoms, 162 k-points, further k-points of its own for the field's response): 5 s on 16 vCPUs (AMD EPYC).", "phono3py and FourPhonon, phonon Boltzmann transport with three-phonon scattering and randomly sampled four-phonon processes, after a fit of force constants to given forces (8 atoms, 1,089 three-phonon q-points): 3.4 min on 16 vCPUs (AMD EPYC).", "Together these used 3.7 vCPU-hours."]}}